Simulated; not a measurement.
{"formula": "Pd4AgTe", "space_group": "P2_1/m", "property": "Bader charges", "method": {"name": "r²SCAN, with Bader's analysis of the density", "program": "our DFT code", "known_error": "In our tests on over 100 crystals, our DFT code's and VASP's mean charges of an element differed by 0.01 e in the median, and by about 0.3 e at most, in perchlorates, where our DFT code's match a calculation with all the electrons."}, "notes": ["A Bader charge is not an oxidation state: in a salt it's usually smaller, and in an alloy it also counts how the atoms share the space.", "Our own script averages the atoms' charges, and gives any maximum of the density on a bond between two like atoms of a non-metal or metalloid to those atoms.", "Electrons between the atoms, as in an electride, count as an atom's unless the density has a maximum there.", "The values leave out spin–orbit coupling."], "values": {"mean_charges_e": {"Pd": -0.12, "Ag": 0.14, "Te": 0.35}, "mean_basin_volumes_Å3": {"Pd": 16.5, "Ag": 15.9, "Te": 20.6}}, "structure": {"cell": {"a": 4.943, "b": 4.655, "c": 8.96, "beta": 95.05}, "sites": [["Pd", "2e", 0.0226, 0.25, 0.0937], ["Pd", "2e", 0.1247, 0.25, 0.7477], ["Pd", "2e", 0.5404, 0.25, 0.2599], ["Pd", "2e", 0.5943, 0.25, 0.5717], ["Ag", "2e", 0.0677, 0.25, 0.4183], ["Te", "2e", 0.6513, 0.25, 0.8618]], "relaxed_in": "r²SCAN", "starting_structure": "a calculated one from the Alexandria database"}, "ground_state": {"method": "r²SCAN", "program": "our DFT code", "energy_above_hull_meV_per_atom": 8, "magnetic_order": "none"}, "run_times": {"this_property": ["Our DFT code, r²SCAN single point with Bader charges (12 atoms, 450 k-points): 22 s on 16 vCPUs (AMD EPYC)."]}}